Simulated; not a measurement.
{"formula": "Ca2AcPaSb4", "space_group": "P2/m", "property": "relaxed structure and formation energy", "method": {"name": "r²SCAN+rVV10", "program": "dft", "known_error": "On compounds of Pa to Cm in our tests, with or without rVV10, it missed over 50 measured formation enthalpies by 0.07 to 0.08 eV per atom and 147 volumes by 2.2% on average."}, "notes": ["A learned potential took the relaxation's first steps, and DFT finished it. No distortion of lower symmetry was looked for, except any that an order of spins or orbitals brings, so the crystal may be unstable against one.", "The values with spin–orbit coupling rest on a further run, with no atom moved. All the others leave it out. With Pa to Cm we haven't tested the coupling's effect on the formation energy against measurement, and it can differ much between functionals and between programs.", "The hull is built from a list of measured and predicted phases of these elements, in the same method. Most of those were relaxed by a learned potential and then loosely by DFT, which in a few left the potential's cell as it was.", "In our tests the cohesive energies of Th to Cm missed by up to 1 eV per atom.", "A label such as Ca1 counts that element's sites, in the structure's order.", "Our list of phases has no other structure of this formula, so none was compared.", "Few compounds of Pa have been made, so a missing competing phase is likelier than usual.", "Actinium and protactinium have no stable isotopes, so this crystal is radioactive.", "Its two gaps alone don't show whether spin–orbit coupling has inverted the bands."], "caution": "Some of these results are doubtful; see the notes after them.", "values": {"formation_energy_eV_per_atom": -1.092, "energy_above_hull_meV_per_atom": 48, "cohesive_energy_eV_per_atom": 4.38, "band_gap_eV": 0.38, "gap_is_direct": false, "least_direct_gap_eV": 0.48, "density_g_per_cm3": 6.4, "volume_Å3_per_atom": 33.23, "magnetic_order": "none", "formation_energy_with_spin_orbit_eV_per_atom": -1.109, "band_gap_with_spin_orbit_eV": 0.28, "least_direct_gap_with_spin_orbit_eV": 0.31, "dimensions_of_bonding": 3, "is_polar": false, "nearest_neighbours_Å": {"Pa–Sb": 3.06, "Ca–Sb": 3.14, "Ac–Sb": 3.29}, "neighbours": {"Ca1": "6 Sb (4 at 3.33 and 2 at 3.36 Å) [octahedron, angles 87 to 93°]", "Ca2": "6 Sb (2 at 3.14 and 4 at 3.16 Å) [octahedron, angles 86 to 94°]", "Ac": "6 Sb at 3.29 Å [octahedron, angles 85 to 95°]", "Pa": "6 Sb (2 at 3.06 and 4 at 3.11 Å) [octahedron, angles 85 to 95°]", "Sb1": "1 Pa at 3.06 Å, 3 Ca (2 at 3.16 and 1 at 3.36 Å) and 2 Ac at 3.29 Å", "Sb2": "2 Pa at 3.11 Å, 3 Ca (1 at 3.14 and 2 at 3.33 Å) and 1 Ac at 3.29 Å"}, "lowest_mixture_of_other_formulas": [{"formula": "Ca2PaSb3", "space_group": "Fddd", "share_of_atoms": 0.75, "formation_energy_eV_per_atom": -1.021, "structure_is_from": "Alexandria"}, {"formula": "AcSb", "space_group": "Fm-3m", "share_of_atoms": 0.25, "formation_energy_eV_per_atom": -1.499, "structure_is_by_analogy": true}], "energy_above_that_mixture_meV_per_atom": 48}, "structure": {"cell": {"a": 7.761, "b": 4.581, "c": 7.943, "beta": 109.72}, "sites": [["Ca", "1a", 0, 0, 0], ["Ca", "1f", 0, 0.5, 0.5], ["Ac", "1e", 0.5, 0.5, 0], ["Pa", "1g", 0.5, 0, 0.5], ["Sb", "2m", 0.2515, 0, 0.7283], ["Sb", "2n", 0.2614, 0.5, 0.2721]], "relaxed_in": "r²SCAN+rVV10", "before_relaxation": {"source": "a calculated one from the Alexandria database", "space_group": "P2/m", "cell": {"a": 7.803, "b": 4.604, "c": 7.986, "beta": 109.71}, "sites": [["Ca", "1a", 0, 0, 0], ["Ca", "1f", 0, 0.5, 0.5], ["Ac", "1e", 0.5, 0.5, 0], ["Pa", "1g", 0.5, 0, 0.5], ["Sb", "2m", 0.2525, 0, 0.7284], ["Sb", "2n", 0.2623, 0.5, 0.2724]]}}, "notes_on_the_results": {"notes": ["With a gap as narrow as this crystal's, r²SCAN+rVV10 can put the wrong valley lowest, as it does in Ge.", "The formation energy is relative to fcc Ca, fcc Ac, tetragonal Pa and rhombohedral Sb.", "No moments survive from a start with parallel spins.", "The band gap is indirect, from the zone-boundary point k = (0.5, 0, −0.5) to Γ. The least direct gap lies at Γ. Here k is in the reciprocal axes of the conventional cell.", "In r²SCAN+rVV10, a gap as narrow as this crystal's is often half the real one, or less."]}, "run_times": {"relaxation_and_ground_state": ["The learned potential PET-MAD, first guess at the structure, which DFT may not use (8 atoms): 9 s on 4 vCPUs (AMD EPYC).", "r²SCAN+rVV10 single point, 3 runs (8 atoms): from 34 s (48 k-points) to 55 s (32 k-points, spin-polarised) on 4 vCPUs (Intel Xeon), summing to 2.2 min.", "r²SCAN+rVV10 relaxation (8 atoms, 80 k-points, 4 steps): 21 s on 16 vCPUs (AMD EPYC).", "r²SCAN+rVV10 single point with band energies (8 atoms, 96 k-points, bands at 162 k-points): 15 s on 16 vCPUs (AMD EPYC).", "r²SCAN+rVV10 single point with band energies (8 atoms, 96 k-points, bands at 21 k-points): 53 s on 4 vCPUs (Intel Xeon).", "r²SCAN+rVV10+SOC single point with band energies, 2 runs (8 atoms, 48 k-points): 68 s (bands at 11 k-points) and 7.4 min (with a search for the band edges over many further k-points) on 16 vCPUs (Intel Xeon).", "Together these used 2.7 vCPU-hours."]}}